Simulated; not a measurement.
{"material": "amorphous Al₄₂P₂₆Si₂₃Ti₉ oxide", "family": "silicate glasses and oxynitrides", "design": {"base": "Al", "second": "P", "second_percent": 26, "third": "Ti", "third_percent": 9, "fourth": "Si", "fourth_percent": 23, "nitrogen": 0}, "nominal_atomic_percent": {"Al": 14.38, "O": 65.75, "P": 8.9, "Si": 7.88, "Ti": 3.08}, "method": "One cell of this glass, which learned potentials quenched from the melt and DFT then relaxed. One cell's values scatter about the glass's. Springs kept the hot anions from pairing. So fast a quench leaves more disorder than a real glass has, and the composition may really crystallise or unmix. VASP then calculated the cells in r²SCAN+rVV10 at one k-point, without spin. A cell counts as relaxed if no force is over 0.15 eV/Å. A learned potential proposes how the ions follow a strain or a field, and directions in which it slides are pinned. That can leave one cell's modulus a fifth too high. The moduli are Voigt's averages, an upper bound. Neighbours are counted within 1.32 times the cation's usual distance to its three nearest anions, and their means are over the cations. The mean bond length averages each kind of bond's median. The formation energy is from the elements' crystals and molecules, whose runs had their own cutoff and k-meshes, with no correction. The electrons' responses are plain r²SCAN's. The spectrum is of independent electrons on a finer mesh, with the empty bands raised by HSE06's shift. Tauc's line is fitted where α is 30,000 to 100,000 per cm, and no gap is given where it ends well below the cells' lowest transitions. The index is at 633 nm, from ε∞ in a finite field, with that spectrum's dispersion.", "check_against_measurements": {"summary": "Against measurements on dense films and bulk glasses of oxides and oxynitrides, this method's mean error, and its root-mean-square error in a change, were: density 1% low and 5% (45 cases); Young's modulus 18% low and 21% (29 cases); index 1% high and 3% (34 cases); dielectric constant κ 3% low and 37% (76 cases); Tauc gap 13% low and 23% (31 cases, and 1 with no value). Over amorphous materials of all sorts, they were 1% high and 2% for 50 bond lengths, and 1% high and 13% for 53 coordination numbers. No formation energy or thermal conductivity was compared.", "properties": {"density": {"bar": "met", "least_change_taken_as_resolved": "12%"}, "Young's modulus": {"bar": "missed, with an error in a change of 21% (23% among films), against a bar of 11% and 64% for predicting no change", "least_change_taken_as_resolved": "26%"}, "refractive index": {"bar": "missed, with an error in a change of 4.1% among films, against a bar of 3.5% and 19% for predicting no change", "least_change_taken_as_resolved": "7%"}, "dielectric constant κ": {"bar": "missed, with an error in a change of 37% (45% among films), against a bar of 15% and 90% for predicting no change", "least_change_taken_as_resolved": "57%"}, "Tauc gap": {"bar": "missed, with an error in a change of 23%, against a bar of 9% and 39% for predicting no change", "least_change_taken_as_resolved": "26%"}, "mean bond length": {"bar": "missed, with an error in a change of 2.7% among films, against a bar of 2% and 22% for predicting no change", "least_change_taken_as_resolved": "4%"}, "mean coordination number": {"bar": "missed, with an error in a change of 13% (15% among films), against a bar of 10% and 69% for predicting no change", "least_change_taken_as_resolved": "17%"}}}, "atoms_in_the_cell": {"Al": 15, "O": 67, "P": 9, "Si": 8, "Ti": 3}, "density_g_per_cm3": 2.435, "youngs_modulus_gpa": 63.79, "mean_coordination": 4.143, "mean_bond_length_angstrom": 1.687, "formation_energy_ev_per_atom": -2.924, "bulk_modulus_gpa": 46.722, "shear_modulus_gpa": 25.066, "failures": [], "structure_from_the_learned_potential": {"cubic_cell_side_angstrom": 11.283, "positions_angstrom": {"Al": [[5.215, 3.282, 5.986], [0.738, 7.044, 5.532], [2.264, 2.463, 5.365], [4.849, 5.053, 1.814], [10.085, 0.032, 7.251], [3.655, 0.364, 6.037], [0.719, 8.279, 2.796], [9.931, 8.911, 6.238], [4.278, 10.223, 10.467], [10.665, 10.906, 3.999], [8.254, 8.947, 1.352], [9.516, 2.624, 7.593], [11.244, 5.367, 2.982], [1.282, 0.993, 7.777], [9.675, 9.564, 9.492]], "O": [[6.789, 10.735, 4.897], [5.715, 9.562, 9.66], [1.593, 3.489, 6.648], [1.542, 2.474, 1.516], [2.405, 8.826, 3.03], [2.051, 3.185, 3.834], [1.404, 4.849, 2.138], [8.612, 7.139, 0.993], [4.929, 8.834, 3.369], [7.627, 9.189, 2.951], [8.318, 4.975, 4.386], [8.991, 10.444, 0.818], [6.442, 6.853, 3.99], [4.362, 0.702, 10.258], [8.659, 1.155, 6.886], [6.792, 2.997, 10.081], [11.114, 0.736, 0.713], [3.342, 9.921, 6.779], [4.299, 6.431, 2.773], [0.399, 6.827, 3.796], [8.404, 4.677, 0.01], [1.92, 0.934, 6.144], [1.02, 10.551, 8.006], [4.199, 9.902, 0.87], [3.636, 10.793, 4.419], [9.897, 5.204, 1.884], [1.938, 5.808, 5.882], [6.233, 3.094, 7.567], [1.948, 7.946, 7.953], [2.359, 1.655, 9.001], [6.406, 7.167, 10.012], [10.838, 9.465, 3.127], [0.421, 7.572, 1.25], [3.653, 3.757, 1.985], [2.988, 9.741, 9.468], [6.447, 2.116, 5.277], [8.818, 1.904, 0.128], [9.764, 0.009, 9.802], [10.367, 6.097, 10.841], [6.703, 8.864, 0.532], [8.862, 11.146, 3.918], [1.568, 8.585, 5.393], [6.414, 4.687, 2.482], [3.888, 4.416, 6.79], [4.193, 7.368, 5.117], [8.495, 8.92, 5.228], [4.434, 2.922, 9.29], [9.189, 3.285, 9.137], [9.559, 9.72, 7.765], [9.424, 3.874, 6.376], [2.187, 0.024, 1.883], [10.698, 4.306, 4.284], [4.858, 5.486, 0.156], [5.771, 4.62, 5.068], [0.221, 0.99, 3.35], [2.087, 5.304, 8.303], [10.603, 7.373, 6.396], [1.535, 6.772, 10.333], [8.133, 8.816, 9.785], [5.734, 5.005, 9.018], [8.951, 2.504, 4.35], [10.906, 8.609, 10.187], [10.934, 1.554, 7.683], [4.37, 0.862, 7.731], [10.633, 10.563, 5.732], [3.936, 6.869, 9.323], [3.978, 2.097, 5.476]], "P": [[4.98, 7.368, 3.774], [5.859, 3.493, 8.955], [2.201, 3.579, 2.373], [9.295, 5.818, 0.638], [7.908, 9.908, 4.239], [3.867, 1.437, 9.039], [2.423, 4.768, 6.876], [9.345, 3.895, 4.844], [6.735, 8.656, 10.316]], "Si": [[9.649, 0.442, 0.08], [2.366, 6.778, 8.984], [6.73, 5.192, 3.969], [2.299, 9.55, 8.051], [5.156, 6.145, 10.056], [8.409, 3.186, 10.512], [0.899, 0.987, 1.895], [0.19, 7.367, 10.986]], "Ti": [[3.491, 10.165, 2.458], [3.199, 9.0, 4.997], [7.801, 1.159, 5.194]]}}, "structure_relaxed_by_dft": {"cubic_cell_side_angstrom": 11.314, "positions_angstrom": {"Al": [[5.217, 3.292, 6.018], [0.754, 7.069, 5.519], [2.276, 2.447, 5.363], [4.872, 5.094, 1.811], [10.061, 0.041, 7.243], [3.663, 0.356, 6.083], [0.754, 8.305, 2.78], [9.981, 8.935, 6.269], [4.273, 10.285, 10.522], [10.736, 10.941, 4.033], [8.25, 8.944, 1.334], [9.531, 2.624, 7.607], [11.256, 5.384, 2.999], [1.262, 0.974, 7.796], [9.695, 9.603, 9.518]], "O": [[6.846, 10.769, 4.863], [5.735, 9.678, 9.729], [1.583, 3.511, 6.601], [1.586, 2.444, 1.542], [2.448, 8.812, 3.043], [2.149, 3.194, 3.831], [1.357, 4.818, 2.152], [8.621, 7.142, 0.973], [4.983, 8.859, 3.378], [7.701, 9.198, 2.959], [8.331, 4.98, 4.414], [8.982, 10.452, 0.812], [6.46, 6.868, 4.022], [4.286, 0.729, 10.312], [8.665, 1.166, 6.869], [6.798, 2.995, 10.104], [11.11, 0.729, 0.796], [3.359, 9.943, 6.817], [4.33, 6.461, 2.791], [0.409, 6.857, 3.784], [8.435, 4.674, 0.013], [1.926, 0.929, 6.172], [1.058, 10.568, 8.057], [4.229, 9.951, 0.896], [3.647, 10.805, 4.46], [9.906, 5.239, 1.904], [1.952, 5.835, 5.865], [6.22, 3.091, 7.597], [1.971, 7.958, 7.967], [2.335, 1.698, 8.993], [6.385, 7.259, 9.928], [10.948, 9.521, 3.142], [0.439, 7.611, 1.234], [3.639, 3.83, 1.92], [3.018, 9.72, 9.522], [6.467, 2.139, 5.287], [8.83, 1.9, 0.132], [9.822, 0.01, 9.858], [10.394, 6.097, 10.892], [6.704, 8.828, 0.521], [8.935, 11.172, 3.908], [1.564, 8.629, 5.406], [6.414, 4.688, 2.52], [3.875, 4.425, 6.798], [4.209, 7.402, 5.121], [8.558, 8.975, 5.238], [4.437, 2.932, 9.32], [9.184, 3.27, 9.153], [9.59, 9.754, 7.787], [9.443, 3.871, 6.388], [2.173, 11.291, 1.927], [10.713, 4.335, 4.306], [4.963, 5.57, 0.168], [5.791, 4.636, 5.118], [0.263, 1.014, 3.421], [2.049, 5.309, 8.273], [10.657, 7.394, 6.398], [1.505, 6.768, 10.328], [8.13, 8.903, 9.805], [5.767, 5.006, 9.058], [8.979, 2.52, 4.347], [10.899, 8.606, 10.2], [10.941, 1.537, 7.695], [4.354, 0.857, 7.788], [10.671, 10.593, 5.761], [3.917, 6.817, 9.336], [3.992, 2.086, 5.531]], "P": [[5.01, 7.397, 3.787], [5.863, 3.496, 8.986], [2.215, 3.586, 2.367], [9.312, 5.823, 0.643], [7.981, 9.943, 4.228], [3.836, 1.46, 9.075], [2.413, 4.781, 6.853], [9.365, 3.907, 4.859], [6.736, 8.715, 10.325]], "Si": [[9.665, 0.433, 0.106], [2.351, 6.764, 8.987], [6.74, 5.2, 4.005], [2.327, 9.559, 8.1], [5.187, 6.179, 10.059], [8.42, 3.181, 10.541], [0.907, 0.976, 1.942], [0.178, 7.378, 11.005]], "Ti": [[3.514, 10.177, 2.486], [3.207, 9.021, 5.042], [7.818, 1.176, 5.164]]}}, "run_times": ["melt and quench on the learned potential PET-MAD-S 1.6 (with VASP's single points, to correct its pressure), 6 runs (97 to 102 atoms): 6,925 to 13,393 s each on 4 vCPUs (AMD EPYC).", "r²SCAN+rVV10 relaxation in VASP, 6 runs (97 to 102 atoms): 219 to 896 s each on 16 vCPUs (AMD EPYC, Intel Xeon).", "r²SCAN response to a field in VASP, 4 runs (97 to 102 atoms): 1,558 to 2,461 s each on 16 vCPUs (AMD EPYC).", "r²SCAN+rVV10 force constants in VASP, 4 runs (97 to 102 atoms): 717 to 1,235 s each on 16 vCPUs (AMD EPYC).", "r²SCAN+rVV10 elastic constants in VASP, with no result: 1,536 s on 16 vCPUs (AMD EPYC).", "HSE06 levels in VASP, 4 runs (97 to 102 atoms): 149 to 427 s each on 16 vCPUs (AMD EPYC).", "r²SCAN optical spectrum in VASP, 4 runs (97 to 102 atoms): 463 to 826 s each on 16 vCPUs (AMD EPYC).", "r²SCAN response to a field in VASP (again, by damped steps, as the Born charges had missed their sum rule), 3 runs (97 to 102 atoms): 1,203 to 2,572 s each on 16 vCPUs (AMD EPYC, Intel Xeon).", "r²SCAN+rVV10 elastic constants in VASP, 5 runs (97 to 102 atoms): 940 to 2,083 s each on 16 vCPUs (AMD EPYC, Intel Xeon)."]}